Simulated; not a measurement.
{"formula": "BaMn4O8", "space_group": "I4/m", "property": "surface energy and work function", "of": {"face": "(0 0 1)", "termination": "BaMn4O8, with BaMn4O8 at 1.54 Å beneath it as cut"}, "method": {"name": "r²SCAN on a slab", "program": "dft", "known_error": "In our r²SCAN tests on four faces of Fe and Ni, work functions were 0.25 to 1.0 eV too low, and Fe's mean surface energy matched measurement; other magnets' are untested."}, "notes": ["The slab was started in the crystal's magnetic order, and no other was tried at the face.", "The surface stress is rough: in our test on one face of a metal, it went from 0.8 to 1.9 N/m with the mesh and the thickness.", "The moments are sizes, for each element's outermost atoms, however deep those lie. Each is within a sphere whose radius is about 0.4 of its atom's shortest bond, so a change in that bond at the face changes the value by that alone.", "The cut breaks 17.4 Mn–O (1.94 to 2.06 Å) and 8.7 Ba–O (2.82 Å) bonds per nm², for the two new faces together.", "The slab's atoms weren't shaken in DFT, so any distortion that orders the orbitals at the face may have been missed. In our tests with a U on six faces whose ions have a choice of orbitals, shaking lowered two surface energies, by 12 and 23%.", "The slab is bare and stoichiometric. A learned potential (PET-OMat) chose its cut and starting positions, from which r²SCAN relaxed it, with its middle held. A reconstruction may have been missed, and no other thickness was tried.", "The remaining notes are on the crystal's structure and ground state.", "Without a U, r²SCAN can turn an insulating oxide or halide with moments into a metal.", "r²SCAN can give a metal moments that are too large, or that the real one lacks, and can choose the wrong order."], "caution": "Some of these results are doubtful; see the notes after them.", "values": {"surface_energy_J_per_m2": 1.3, "work_function_eV": null, "tensile_surface_stress_averaged_over_directions_N_per_m": -0.8, "outer_atoms_move_out_from_slab_middle_A": {"Ba": 0.12, "Mn": -0.26, "O": {"least": -0.2, "greatest": -0.07}}, "moment_within_spheres_of_topmost_atoms_μB": {"Mn": 3.02}, "their_moment_within_spheres_in_the_crystal_μB": {"Mn": 2.93}}, "structure": {"cell": {"a": 9.586, "c": 3.087}, "sites": [["Ba", "2a", 0, 0, 0], ["Mn", "8h", 0.1519, 0.3358, 0], ["O", "8h", 0.0419, 0.6667, 0], ["O", "8h", 0.3058, 0.6506, 0]], "relaxed_in": "r²SCAN", "starting_structure": "a calculated one from the Materials Project", "slab": {"atoms": 104, "thickness_A": 12.3, "surface_cell": {"a": 9.59, "b": 9.59, "gamma": 90.0}}}, "ground_state": {"method": "r²SCAN", "program": "dft", "energy_above_hull_meV_per_atom": 61, "magnetic_order": "antiferromagnetic"}, "notes_on_the_results": {"notes": ["The crystal has next to no gap, but the slab has one of 0.33 eV, and its Fermi level is taken at the middle of that. So its levels are unreliable, and aren't given as values.", "In r²SCAN+U (U = 1.7 eV on Mn) the crystal is a metal. Here it's relaxed and cut without the U, which our slabs keep only for closed shells, or for magnets with a clear gap. The slab's d or f electrons may still have settled in other orbitals than the crystal's, which isn't checked directly.", "The remaining notes are on the crystal's structure and ground state.", "The crystal's relaxation began in space group C2/m with 13 atoms in the primitive cell, and ended within 0.03 Å of the higher symmetry of space group I4/m.", "Another structure of this formula, one from the Materials Project in space group P1, lies 37 meV per atom below the crystal."]}, "run_times": {"this_property": ["The learned potential PET-OMat, first guess at the structure, which DFT may not use (26 atoms): 11 s on 4 vCPUs (AMD EPYC).", "The learned potential PET-OMat, screening and relaxations of candidate slabs, 5 runs: from 12 s (at most 96 atoms) to 5.9 min (at most 154 atoms, 7 faces) on 16 vCPUs, summing to 11 min.", "r²SCAN relaxation in a fixed cell, 3 runs (spin-polarised, cell with vacuum, 7 steps): from 2.6 min (52 atoms, 36 k-points) to 5.9 min (104 atoms, 16 k-points) on 16 vCPUs (AMD EPYC), summing to 14 min.", "r²SCAN single point, 6 runs (spin-polarised): from 82 s (26 atoms, 720 k-points) to 6.5 min (104 atoms, 36 k-points, cell with vacuum) on 16 vCPUs (AMD EPYC), summing to 21 min.", "r²SCAN single point with band energies (104 atoms, 36 k-points, bands at 14 k-points, spin-polarised, cell with vacuum): 8.2 min on 16 vCPUs (AMD EPYC).", "Together these used 15 vCPU-hours.", "These runs were for 3 cuts of its faces together."]}}